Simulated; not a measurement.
{"formula": "AlH3", "space_group": "R-3c", "property": "relaxed structure and ground state", "method": {"name": "r²SCAN", "program": "ABINIT 10.8.3", "in_general": "The crystal is relaxed with density functional theory in ABINIT, a plane-wave PAW code, using r²SCAN, a meta-GGA functional, with spin. DFT starts from a learned potential's guess (PET-MAD or PET-OMat) where that lies near the starting structure, and from the starting structure too where the guess goes far. A few collinear magnetic orders are tried wherever a moment survives, and the relaxation keeps the starting symmetry unless such an order lowers it. All this is at 0 K, for perfectly ordered crystals, without zero-point energy, spin–orbit coupling, a Hubbard U or long-range dispersion forces. ABINIT's PAW files are the JTH set, which was made with PBE."}, "values": {"volume_Å3_per_atom": 8.33, "density_g_per_cm3": 1.49, "formation_energy_eV_per_atom": -0.065, "band_gap_eV": 2.94, "least_direct_gap_eV": 3.05, "magnetic_order": "none"}, "structure": {"cell": {"a": 4.432, "c": 11.757}, "sites": [["Al", "6b", 0, 0, 0], ["H", "18e", 0.3719, 0, 0.25]], "relaxed_in": "r²SCAN", "starting_structure": "a calculated one from the Materials Project", "before_relaxation": {"space_group": "R-3c", "cell": {"a": 4.407, "c": 11.711}, "sites": [["Al", "6b", 0, 0, 0], ["H", "18e", 0.3674, 0, 0.25]]}}, "notes_on_the_results": {"notes": ["Relaxed AlH₃: space group R-3c, 8 atoms in the primitive cell, 8.33 Å³ per atom, 1.49 g/cm³", "Neighbours: Al has 6 H at 1.71 Å [AlH₆ octahedron]. H has 2 Al at 1.71 Å (141° apart). The shortest Al–Al distance is 3.22 Å.", "Formation energy: −0.065 eV per atom, from fcc Al (space group Fm-3m) and H₂ molecules.", "Magnetism: no moments survive from a start with parallel spins.", "Band gap (r²SCAN): 2.94 eV, indirect, from a point near k = (0.04, 0.25, 0.77) to Γ. The least direct gap is 3.05 eV, at Γ. Here k is in the reciprocal axes of the conventional cell."]}, "run_times": {"this_calculation": ["ABINIT, r²SCAN single point, 2 runs (8 atoms): 23 s (7×7×7 k-mesh) and 84 s (4×4×4 k-mesh, spin-polarised, light settings) on 16 vCPUs (Intel Xeon).", "The learned potential PET-OMat, finite-difference Hessian to precondition DFT's relaxation (8 atoms): 10 s on 4 vCPUs (AMD EPYC).", "ABINIT, r²SCAN relaxation (8 atoms, 4×4×4 k-mesh, 3 steps): 60 s on 16 vCPUs (Intel Xeon).", "ABINIT, r²SCAN single point with band energies (8 atoms, 5×5×5 k-mesh, bands at 124 k-points): 34 s on 16 vCPUs (Intel Xeon).", "Together these used 54 vCPU-minutes."]}}